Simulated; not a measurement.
{"formula": "RbTlOsCl6", "space_group": "C2", "property": "refractive index and optical absorption", "method": {"name": "r²SCAN+rVV10 by independent particles, moved to HSE06's gap, without excitons, local fields, phonons or spin–orbit coupling", "program": "dft", "known_error": "We have no test on magnets, and in our tests on 54 other crystals with direct gaps over 1.2 eV, it missed the refractive index measured below the gap by 3% on average."}, "notes": ["Spin–orbit coupling, which is left out, may change the gap and this spectrum.", "The onsets share the error of HSE06's gap. In our one test on a magnet of a 4d or 5d metal HSE06's gap was about 2 eV wider than the measured one, and in 44 magnetic insulators of 3d metals it missed by 0.7 eV on average.", "The remaining notes are on the crystal's structure and ground state.", "Without a U, the gap in r²SCAN+rVV10 of a compound with moments on an open d shell can be several times too narrow.", "The magnetic orders were compared without spin–orbit coupling, which is strong on Os, and can change which is lowest.", "r²SCAN+rVV10 can choose the wrong magnetic order, or give one to a crystal that really has none."], "caution": "Some of these results are doubtful; see the notes after them.", "values": {"refractive_index_at_long_wavelengths": 1.97, "electronic_permittivity": 3.9, "refractive_index_at_589_nm": 2.01, "refractive_index_at_589_nm_by_polarisation": {"nearly perpendicular to the ab plane": 1.88, "at 9° from a": 2.03, "along b": 2.13}, "birefringence_at_long_wavelengths": 0.114, "birefringence_at_589_nm": 0.249, "abbe_number": null, "onset_of_direct_absorption_at_1_per_μm_eV": 1.57, "onset_above_band_gap_eV": 0.01, "onset_of_direct_absorption_at_10_per_μm_eV": 3.22, "direct_absorption_at_589_nm_per_μm": 6.1, "efficiency_of_an_ideal_solar_cell_0.5_μm_thick_by_direct_absorption_percent": 23.3}, "structure": {"cell": {"a": 14.577, "b": 11.789, "c": 7.179, "beta": 118.46}, "sites": [["Rb", "2a", 0, 0, 0], ["Rb", "2b", 0, 0.3503, 0.5], ["Tl", "4c", 0.1797, 0.6374, 0.1038], ["Os", "4c", 0.2373, 0.2718, 0.3024], ["Cl", "4c", 0.1134, 0.4109, 0.2287], ["Cl", "4c", 0.136, 0.2027, 0.9518], ["Cl", "4c", 0.1427, 0.6286, 0.6224], ["Cl", "4c", 0.1466, 0.1541, 0.4296], ["Cl", "4c", 0.1671, 0.843, 0.3545], ["Cl", "4c", 0.1759, 0.8917, 0.8243]], "relaxed_in": "r²SCAN+rVV10", "starting_structure": "a calculated one from the Alexandria database"}, "ground_state": {"method": "r²SCAN+rVV10", "program": "dft", "energy_above_hull_meV_per_atom": 95, "magnetic_order": "antiferromagnetic"}, "notes_on_the_results": {"notes": ["Every transition is moved up by 1.10 eV, which makes the least direct gap 1.57 eV, as in HSE06. That is also its band gap, to within 0.02 eV.", "The transition across r²SCAN+rVV10's least direct gap is forbidden or nearly so: its Kane energy 2|p|²/m is under 0.01 eV. No transition at that point up to 3.0 eV higher has a mean Kane energy of 1 eV.", "Up to 9 eV, the mean ε₂, smoothed by 0.1 eV, has 7 peaks, of which the lowest in energy and the most prominent are 0.96 at 1.7 eV, 2.0 at 4.2 eV, 3.5 at 6.5 eV and 5.8 at 7.7 eV.", "Light of 589 nm lies above the direct gap, so the index there is the real part of a complex one, which we haven't tested and which can change fast with the wavelength. The mean index rises by 0.1324 from 656 to 486 nm, for an Abbe number of 7.6, which doesn't count, since the crystal absorbs at or near those wavelengths.", "Sunlight (AM1.5G) offers 26.7 mA/cm² above the band gap of 1.56 eV, of which a film 500 nm thick on a mirror, with no reflection at its front, absorbs 20.1. With only the radiative loss of a perfect absorber with that gap, a film's efficiency would be 23.3%. That is as uncertain as the absorption near the edge.", "The shift exceeds the gap that it corrects, so the strength of the absorption near the edge is uncertain. Where that absorption is strong, the index is uncertain too, even at long wavelengths. In a magnet one shift for all transitions is crude, and those within an ion's own shell, which colour many such crystals, are missing. With Tl, spin–orbit coupling could lower the edge by anything from almost nothing to about 1.2 eV, and no value from this spectrum is corrected for that. If p, d or f levels of Tl and Os form a band edge, spin–orbit coupling mixes them, which can brighten a weak or forbidden transition, though not one that parity forbids.", "The remaining notes are on the crystal's structure and ground state.", "The crystal's relaxation began in space group P312 with 9 atoms in the primitive cell, and didn't keep that symmetry.", "The ground state's band edges weren't searched for again with spin–orbit coupling, so its gap with that may be too wide."]}, "run_times": {"this_property": ["HSE06 single point with band energies (36 atoms, 9 k-points, bands at 7 k-points, spin-polarised): 4.3 min on 32 vCPUs (Intel Xeon).", "r²SCAN+rVV10 single point with independent-particle optics (36 atoms, 48 k-points, 369 bands, k·p interpolation between the k-points, spin-polarised): 9.3 min on 16 vCPUs (Intel Xeon).", "r²SCAN+rVV10 single point with independent-particle optics (36 atoms, 48 k-points, 1 k-point for the optics, 66 empty bands, spin-polarised): 7.8 min on 16 vCPUs (Intel Xeon).", "Together these used 6.9 vCPU-hours."]}}